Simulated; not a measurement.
{"formula": "Rb4CdPu3O12", "space_group": "Im-3m", "property": "relaxed structure and formation energy", "method": {"name": "r²SCAN", "program": "dft", "known_error": "On compounds of Pa to Cm in our tests, with or without rVV10, it missed over 50 measured formation enthalpies by 0.07 to 0.08 eV per atom and 147 volumes by 2.2% on average."}, "notes": ["A learned potential took the relaxation's first steps, and DFT finished it. No distortion of lower symmetry was looked for, except any that an order of spins or orbitals brings, so the crystal may be unstable against one.", "The values with spin–orbit coupling rest on a further run, with no atom moved and the spins started along c. All the others leave it out. With Pa to Cm we haven't tested the coupling's effect on the formation energy against measurement, and it can differ much between functionals and between programs.", "The hull is built from a list of measured and predicted phases of these elements, in the same method. Most of those were relaxed by a learned potential and then loosely by DFT, which in a few left the potential's cell as it was.", "In our tests the cohesive energies of Th to Cm missed by up to 1 eV per atom.", "The density takes Pu's mass number as 244.", "A label such as O1 counts that element's sites, in the structure's order.", "The formation energy is relative to bcc Rb, hcp Cd, distorted δ-Pu (not its usual form, antiferromagnetic in r²SCAN, unlike the real metal) and O₂ molecules.", "Our list of phases has no other structure of this formula, so none was compared.", "A partly filled 5f shell has several states in r²SCAN, and a calculation can end in one that is up to 0.1 eV per atom above the lowest, with another gap and another ranking of the magnetic orders.", "The moments on plutonium are the spins alone, without the orbital moment, which opposes the spin and is usually as large or larger. The real moments on plutonium, and their order, may be quite different, or they may vanish.", "Plutonium has no stable isotope, so this crystal is radioactive.", "Its two gaps alone don't show whether spin–orbit coupling has inverted the bands.", "With spin–orbit coupling a gap in r²SCAN is usually too narrow, unless the bands are inverted, so it needn't be nearer the real one than the gap without.", "r²SCAN can choose the wrong magnetic order, or give one to a crystal that really has none."], "structure": {"cell": {"a": 8.559}, "sites": [["Rb", "8c", 0.25, 0.25, 0.25], ["Cd", "2a", 0, 0, 0], ["Pu", "6b", 0, 0.5, 0.5], ["O", "12d", 0.25, 0, 0.5], ["O", "12e", 0.275, 0, 0]], "relaxed_in": "r²SCAN", "before_relaxation": {"source": "a calculated one from the Alexandria database", "space_group": "Im-3m", "cell": {"a": 8.651}, "sites": [["Rb", "8c", 0.25, 0.25, 0.25], ["Cd", "2a", 0, 0, 0], ["Pu", "6b", 0, 0.5, 0.5], ["O", "12d", 0.25, 0, 0.5], ["O", "12e", 0.2749, 0, 0]]}}, "values": {"formation_energy_eV_per_atom": -2.413, "energy_above_hull_meV_per_atom": 11, "cohesive_energy_eV_per_atom": 4.81, "band_gap_eV": 0.37, "density_g_per_cm3": 7.3, "volume_Å3_per_atom": 15.68, "magnetic_order": "ferromagnetic", "kind_of_order_is_decided_in_this_method": true, "net_moment_μB_per_formula_unit": 6.0, "formation_energy_with_spin_orbit_eV_per_atom": -2.481, "band_gap_with_spin_orbit_eV": 0.11, "dimensions_of_bonding": 3, "is_polar": false, "nearest_neighbours_Å": {"Pu–O": 1.93, "Cd–O": 2.35, "Rb–O": 3.03}, "neighbours": {"Rb": "12 O at 3.03 Å [RbO₁₂ cuboctahedron]", "Cd": "6 O at 2.35 Å [CdO₆ octahedron]", "Pu": "6 O (2 at 1.93 and 4 at 2.14 Å) [PuO₆ octahedron, uneven bonds]", "O1": "2 Pu at 2.14 Å (180° apart) and 4 Rb at 3.03 Å", "O2": "1 Pu at 1.93 Å, 1 Cd at 2.35 Å and 4 Rb at 3.03 Å"}, "shortest_distances_of_other_pairs_Å": {"Rb–Cd": 3.71, "Rb–Pu": 3.71}, "lowest_mixture_of_other_formulas": [{"formula": "Rb2Pu2O7", "space_group": "P-1", "share_of_atoms": 0.55, "formation_energy_eV_per_atom": -2.613, "structure_is_by_analogy": true}, {"formula": "Rb2PuO4", "space_group": "I4/mmm", "share_of_atoms": 0.35, "formation_energy_eV_per_atom": -2.46, "structure_is_from": "the Materials Project"}, {"formula": "CdO", "space_group": "Fm-3m", "share_of_atoms": 0.1, "formation_energy_eV_per_atom": -1.257, "structure_is_from": "the Materials Project"}], "energy_above_that_mixture_meV_per_atom": 11}, "notes_on_the_results": {"notes": ["Through its 6 O, Cd shares corners with 6 Pu. Through its 6 O, Pu shares corners with 2 Cd and 4 Pu (Pu–O–Pu 180°). That count leaves out Rb.", "Whether the band gap is direct is left open, since the calculated cell is nearly 4 copies of a smaller one, whose bands it folds together. r²SCAN puts the filled 5f levels of plutonium too high and the empty ones too low, so the real gap may be much wider than r²SCAN's, as it was by 1.5 to 2 eV in our tests of three dioxides."]}, "run_times": {"relaxation_and_ground_state": ["The learned potential PET-OMat, first guess at the structure, which DFT may not use (20 atoms): 8 s on 4 vCPUs (Intel Xeon).", "r²SCAN single point, 5 runs (20 atoms): from 25 s (4×4×4 k-mesh, light settings) to 62 s (5×5×5 k-mesh, spin-polarised) on 4 vCPUs (Intel Xeon), summing to 3.7 min.", "r²SCAN single point, 14 runs (spin-polarised): from 9 s (40 atoms, 32 k-points, light settings) to 3.3 min (80 atoms, 64 k-points) on 16 vCPUs, summing to 14 min.", "r²SCAN relaxation, 2 runs (spin-polarised): 64 s (20 atoms, 4×4×4 k-mesh, 3 steps) and 83 s (40 atoms, 128 k-points, 4 steps) on 16 vCPUs (AMD EPYC).", "r²SCAN single point with band energies, 3 runs (20 atoms, spin-polarised): from 10 s (32 k-points, bands at 15 k-points) to 26 s (256 k-points, bands at 29 k-points) on 16 vCPUs (AMD EPYC), summing to 58 s.", "r²SCAN+SOC single point with band energies, 2 runs (20 atoms, 32 k-points): 83 s (bands at 15 k-points) and 4.8 min (with a search for the band edges over many further k-points) on 16 vCPUs (AMD EPYC).", "Together these used 6.5 vCPU-hours."]}}